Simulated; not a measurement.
{"formula": "Sr5Ca4Mg", "space_group": "P4/mmm", "property": "magnetic moments under pressure", "method": {"name": "r²SCAN, from cells of slightly less and more volume with the shape and atoms relaxed, at 0 K", "program": "dft", "known_error": "In our tests of r²SCAN on three strongly magnetic metals, the net moment's fall with pressure was within 12% of the measured one in two of them, but three times too small in YFe₂, and in 29 crystals whose d ln m/d ln V was 1 or more, another meta-GGA found no magnetic order in half, and typically differed by a factor of two in the rest."}, "caution": "Some of these results are doubtful; see the notes after them.", "structure": {"cell": {"a": 4.193, "c": 26.887}, "sites": [["Sr", "1a", 0, 0, 0], ["Sr", "2g", 0, 0, 0.2116], ["Sr", "2g", 0, 0, 0.4232], ["Ca", "2h", 0.5, 0.5, 0.1058], ["Ca", "2h", 0.5, 0.5, 0.3173], ["Mg", "1d", 0.5, 0.5, 0.5]], "relaxed_in": "r²SCAN", "starting_structure": "a calculated one from the Alexandria database"}, "values": {"log_moment_slope_with_log_volume": null, "hydrostatic_bulk_modulus_GPa": 15.2}, "ground_state": {"method": "r²SCAN", "program": "dft", "energy_above_hull_meV_per_atom": 36, "magnetic_order": "ferromagnetic", "kind_of_order_is_decided_in_this_method": false}, "notes_on_the_results": {"notes": ["With 2% less and more volume (steps of 0.02 in ln V), and the shape and atoms relaxed, in the same magnetic order, the pressure changes by +0.31 and −0.30 GPa, which is a bulk modulus of 15.2 GPa. Each 1% of volume changes a by 0.32% and c by 0.37%.", "The integral of the spin density's size, which is 0.08 μB per atom, changes by −10.32% when squeezed and by +4.50% when stretched. Those make no single slope, as where the spin state changes. The squeezed side alone gives a d ln m/d ln V of 5.16 and the stretched side 2.25, and neither counts as a result.", "Its elastic constants didn't settle whether the structure is mechanically stable, and these results are for it with its symmetry kept.", "The remaining notes are on the crystal's structure and ground state.", "The magnetic order is undecided, since no order with opposed spins was tried. DFT often gives a metal weak moments that the real one lacks, so this one's may not be real."]}, "run_times": {"this_property": ["r²SCAN relaxation in a fixed cell, 5 runs (10 atoms, 196 k-points, spin-polarised): from 29 s (1 step) to 47 s (3 steps) on 16 vCPUs (AMD EPYC), summing to 3.5 min."]}}